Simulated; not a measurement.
{"formula": "RbLiHfO3", "space_group": "Cmcm", "property": "relaxed structure and formation energy", "method": {"name": "r²SCAN", "program": "dft", "known_error": "On oxides and halides in our tests, it missed measured formation enthalpies by 0.07 eV per atom and volumes by 1% on average. Its competing phases and elements may have used any of our builds. Put on one zero, their energies agreed within 0.13 meV per atom in nine of ten, but about one magnetic run in fifty ended in another state."}, "notes": ["A learned potential took the relaxation's first steps, and DFT finished it. No distortion of lower symmetry was looked for, except any that an order of spins or orbitals brings, so the crystal may be unstable against one.", "The values with spin–orbit coupling rest on a further run, with no atom moved. All the others leave it out.", "The hull is built from a list of measured and predicted phases of these elements, in the same method. Most of those were relaxed by a learned potential and then loosely by DFT, which in a few left the potential's cell as it was.", "In our tests the cohesive energies of 22 transition metals missed by 0.4 eV per atom on average, and a compound carries its elements' errors in proportion.", "A label such as O1 counts that element's sites, in the structure's order.", "The formation energy is relative to bcc Rb, bcc Li, hcp Hf and O₂ molecules.", "Our list of phases has no other structure of this formula, so none was compared.", "The gap in r²SCAN is typically 20 to 30% too narrow, by our tests."], "values": {"formation_energy_eV_per_atom": -2.834, "energy_above_hull_meV_per_atom": 18, "cohesive_energy_eV_per_atom": 5.7, "band_gap_eV": 4.65, "gap_is_direct": false, "least_direct_gap_eV": 4.95, "density_g_per_cm3": 6.23, "volume_Å3_per_atom": 14.17, "magnetic_order": "none", "formation_energy_with_spin_orbit_eV_per_atom": -2.832, "band_gap_with_spin_orbit_eV": 4.65, "least_direct_gap_with_spin_orbit_eV": 4.93, "dimensions_of_bonding": 3, "is_polar": false, "nearest_neighbours_Å": {"Li–O": 1.86, "Hf–O": 2.11, "Rb–O": 2.88}, "neighbours": {"Rb": "8 O (2 at 2.88, 2 at 3.00 and 4 at 3.17 Å) and 2 Li at 3.17 Å [1 more O at 3.72 Å]", "Li": "4 O (2 at 1.86 and 2 at 1.91 Å) [LiO₄, with angles of 100, 117 and 140°]", "Hf": "6 O (4 at 2.11 and 2 at 2.12 Å) [HfO₆ octahedron, angles 79 to 101°]", "O1": "2 Li at 1.91 Å (117° apart), 2 Hf at 2.12 Å and 2 Rb at 3.00 Å", "O2": "1 Li at 1.86 Å, 2 Hf at 2.11 Å and 3 Rb (1 at 2.88 and 2 at 3.17 Å)"}, "shortest_distances_of_other_pairs_Å": {"Li–Hf": 2.73, "Rb–Rb": 3.26, "Li–Li": 3.26, "Hf–Hf": 3.26, "Rb–Hf": 3.89}, "lowest_mixture_of_other_formulas": [{"formula": "Li2HfO3", "space_group": "C2/c", "share_of_atoms": 0.5, "formation_energy_eV_per_atom": -3.007, "structure_is_from": "the Materials Project"}, {"formula": "Rb2HfO3", "space_group": "Cmcm", "share_of_atoms": 0.5, "formation_energy_eV_per_atom": -2.698, "structure_is_by_analogy": true}], "energy_above_that_mixture_meV_per_atom": 18}, "structure": {"cell": {"a": 3.258, "b": 12.484, "c": 8.36}, "sites": [["Rb", "4c", 0, 0.2717, 0.25], ["Li", "4c", 0, 0.5539, 0.25], ["Hf", "4a", 0, 0, 0], ["O", "4c", 0, 0.9739, 0.25], ["O", "8f", 0, 0.3957, 0.5408]], "relaxed_in": "r²SCAN", "before_relaxation": {"source": "a calculated one from the Alexandria database", "space_group": "Cmcm", "cell": {"a": 3.283, "b": 12.712, "c": 8.409}, "sites": [["Rb", "4c", 0, 0.2739, 0.25], ["Li", "4c", 0, 0.5542, 0.25], ["Hf", "4a", 0, 0, 0], ["O", "4c", 0, 0.9746, 0.25], ["O", "8f", 0, 0.3969, 0.5386]]}}, "notes_on_the_results": {"notes": ["Through its 4 O, Li shares edges with 4 Hf, and corners with 2 Li (Li–O–Li 117°). Through its 6 O, Hf shares edges with 4 Li and 2 Hf, and corners with 2 Hf (Hf–O–Hf 162°). That count leaves out Rb.", "No moments survive from a start with parallel spins.", "The band gap is indirect, from a point near k = (0.21, 1, 0.36) to the zone-boundary point k = (0.5, 0.5, 0). The least direct gap lies at a point near k = (0.44, 1, 0). Here k is in the reciprocal axes of the conventional cell."]}, "run_times": {"relaxation_and_ground_state": ["The learned potential PET-MAD, first guess at the structure, which DFT may not use (12 atoms): 11 s on 4 vCPUs (AMD EPYC).", "r²SCAN single point, 3 runs (12 atoms): from 6 s (48 k-points) to 17 s (270 k-points) on 4 vCPUs (Intel Xeon), summing to 36 s.", "r²SCAN relaxation (12 atoms, 81 k-points, 6 steps): 13 s on 4 vCPUs (Intel Xeon).", "r²SCAN single point with band energies, 3 runs (12 atoms, 81 k-points): from 11 s (bands at 15 k-points) to 19 s (bands at 73 k-points) on 4 vCPUs (Intel Xeon), summing to 43 s.", "r²SCAN+SOC single point with band energies (12 atoms, 48 k-points, bands at 13 k-points): 8 s on 16 vCPUs (Intel Xeon).", "Together these used 9.0 vCPU-minutes."]}}